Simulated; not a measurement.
{"formula": "TlLa2ScO6", "space_group": "P2_1/c", "property": "Bader charges", "method": {"name": "r²SCAN, with Bader's analysis of the density", "program": "our DFT code", "known_error": "In our tests on over 100 crystals, our DFT code's and VASP's mean charges of an element differed by 0.01 e in the median, and by about 0.3 e at most, in perchlorates, where our DFT code's match a calculation with all the electrons."}, "notes": ["A Bader charge is not an oxidation state: in a salt it's usually smaller, and in an alloy it also counts how the atoms share the space.", "Our own script averages the atoms' charges, and gives any maximum of the density on a bond between two like atoms of a non-metal or metalloid to those atoms.", "The values leave out spin–orbit coupling.", "The remaining notes are on the crystal's structure and ground state.", "The gap in r²SCAN is typically 20 to 30% too narrow, by our tests."], "values": {"mean_charges_e": {"Tl": 1.57, "La": 2.15, "Sc": 2.08, "O": -1.32}, "mean_basin_volumes_Å3": {"Tl": 15.0, "La": 18.4, "Sc": 8.2, "O": 13.7}}, "structure": {"cell": {"a": 5.742, "b": 5.98, "c": 10.079, "beta": 124.62}, "sites": [["Tl", "2a", 0, 0, 0], ["La", "4e", 0.2327, 0.0548, 0.7482], ["Sc", "2d", 0.5, 0, 0.5], ["O", "4e", 0.1467, 0.1876, 0.4423], ["O", "4e", 0.2483, 0.7077, 0.4342], ["O", "4e", 0.3783, 0.0493, 0.261]], "relaxed_in": "r²SCAN", "starting_structure": "a calculated one from the Alexandria database"}, "ground_state": {"method": "r²SCAN", "program": "our DFT code", "energy_above_hull_meV_per_atom": 26, "magnetic_order": "none"}, "run_times": {"this_property": ["Our DFT code, r²SCAN single point with Bader charges (20 atoms, 140 k-points): 12 s on 16 vCPUs (Intel Xeon)."]}}